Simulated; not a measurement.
{"formula": "SrBi2TiO6", "space_group": "R3", "property": "Bader charges", "method": {"name": "r²SCAN, with Bader's analysis of the density", "program": "our DFT code", "known_error": "In our tests on over 100 crystals, our DFT code's and VASP's mean charges of an element differed by 0.01 e in the median, and by about 0.3 e at most, in perchlorates, where our DFT code's match a calculation with all the electrons."}, "notes": ["A Bader charge is not an oxidation state: in a salt it's usually smaller, and in an alloy it also counts how the atoms share the space.", "Our own script averages the atoms' charges, and gives any maximum of the density on a bond between two like atoms of a non-metal or metalloid to those atoms.", "The values leave out spin–orbit coupling.", "The remaining notes are on the crystal's structure and ground state.", "With spin–orbit coupling a gap in r²SCAN is usually too narrow, so it needn't be nearer the real one than the gap without."], "structure": {"cell": {"a": 5.907, "c": 14.801}, "sites": [["Sr", "3a", 0, 0, 0], ["Bi", "3a", 0, 0, 0.2251], ["Bi", "3a", 0, 0, 0.7203], ["Ti", "3a", 0, 0, 0.5098], ["O", "9b", 0.0791, 0.6718, 0.2797], ["O", "9b", 0.0882, 0.3498, 0.1209]], "relaxed_in": "r²SCAN", "starting_structure": "a calculated one from the Alexandria database"}, "values": {"mean_charges_e": {"Sr": 1.6, "Bi": 1.9, "Ti": 2.3, "O": -1.28}, "mean_basin_volumes_Å3": {"Sr": 16.3, "Bi": 19.5, "Ti": 7.4, "O": 14.4}}, "ground_state": {"method": "r²SCAN", "program": "our DFT code", "energy_above_hull_meV_per_atom": 130, "magnetic_order": "none"}, "notes_on_the_results": {"notes": ["The remaining notes are on the crystal's structure and ground state.", "Without spin–orbit coupling, a wide gap in r²SCAN of an oxide of Bi is typically within about 10% of the measured edge of absorption."]}, "run_times": {"this_property": ["Our DFT code, r²SCAN single point with Bader charges (10 atoms, 320 k-points): 19 s on 4 vCPUs (AMD EPYC)."]}}